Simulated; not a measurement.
{"formula": "BaSnO2", "space_group": "P2_1/c", "property": "surface energy and band edges", "of": {"face": "(1 0 0)", "termination": "O, with Sn at 0.22 Å and O at 2.26 Å beneath it as cut"}, "method": {"name": "r²SCAN on a slab, with HSE06 for the band edges that are marked so", "program": "dft", "known_error": "In our tests on ten faces, ionisation energies were on average 0.4 eV off in HSE06 and 0.8 in r²SCAN, and up to 1.1 and 1.7 too low (MgO), and seven faces' affinities 0.3 and 0.4 eV off on average, and up to 0.9 and 1.2; the surface energy is untested."}, "notes": ["The band edges are the crystal's own, and leave out the face's states in the gap.", "The cut isn't flat, but goes round some atoms.", "The cut breaks 6.6 Ba–O (2.72 Å) bonds per nm², for the two new faces together.", "The slab is bare and stoichiometric. A learned potential (PET-OMat) chose its cut and starting positions, from which r²SCAN relaxed it, with its middle held. A reconstruction may have been missed.", "The values leave out spin–orbit coupling.", "The remaining notes are on the crystal's structure and ground state.", "The gap in r²SCAN is typically 20 to 30% too narrow, by our tests."], "values": {"surface_energy_J_per_m2": 0.46, "ionisation_energy_eV": 5.32, "electron_affinity_eV": 3.51, "ionisation_energy_hse06_eV": 5.57, "electron_affinity_hse06_eV": 3.35, "gap_at_face_eV": 1.7, "filled_surface_states_above_valence_top_eV": 0.11, "tensile_surface_stress_averaged_over_directions_N_per_m": -0.3, "outer_atoms_move_out_from_slab_middle_A": {"O": -0.59}}, "structure": {"cell": {"a": 5.268, "b": 11.015, "c": 5.464, "beta": 92.37}, "sites": [["Ba", "4e", 0.0149, 0.1263, 0.2418], ["Sn", "4e", 0.4893, 0.6285, 0.7556], ["O", "4e", 0.1221, 0.1288, 0.7329], ["O", "4e", 0.448, 0.6979, 0.1063]], "relaxed_in": "r²SCAN", "starting_structure": "a calculated one from the Open Quantum Materials Database", "slab": {"atoms": 48, "thickness_A": 15.8, "surface_cell": {"a": 5.46, "b": 11.01, "gamma": 90.0}}}, "ground_state": {"method": "r²SCAN", "program": "dft", "energy_above_hull_meV_per_atom": 89, "magnetic_order": "none"}, "notes_on_the_results": {"notes": ["Another cut of this face gives 0.96 J/m²."]}, "run_times": {"this_property": ["The learned potential PET-OMat, first guess at the structure, which DFT may not use (16 atoms): 9 s on 4 vCPUs (Intel Xeon).", "The learned potential PET-OMat, screening and relaxations of candidate slabs, 3 runs (at most 128 atoms): from 83 s (1 face) to 6.6 min (13 faces) on 16 vCPUs (AMD EPYC), summing to 9.6 min.", "r²SCAN relaxation in a fixed cell (16 atoms, 12 k-points, cell with vacuum, 5 steps): 7 s on 16 vCPUs (AMD EPYC).", "r²SCAN single point, 2 runs (16 atoms): 10 s (48 k-points) and 30 s (16 k-points, cell with vacuum) on 4 vCPUs.", "r²SCAN relaxation in a fixed cell, 7 runs (cell with vacuum): from 17 s (32 atoms, 12 k-points, 5 steps) to 43 s (48 atoms, 8 k-points, 9 steps) on 16 vCPUs (AMD EPYC), summing to 3.7 min.", "r²SCAN single point, 6 runs (cell with vacuum): from 12 s (32 atoms, 6 k-points) to 28 s (48 atoms, 8 k-points) on 16 vCPUs (AMD EPYC), summing to 2.0 min.", "r²SCAN single point, 7 runs: from 12 s (16 atoms, 9 k-points, cell with vacuum) to 68 s (32 atoms, 8 k-points, cell with vacuum) on 4 vCPUs (AMD EPYC), summing to 4.1 min.", "r²SCAN single point with band energies, 4 runs (cell with vacuum): from 38 s (32 atoms, 16 k-points, bands at 38 k-points) to 51 s (48 atoms, 8 k-points, bands at 18 k-points) on 16 vCPUs (AMD EPYC), summing to 3.0 min.", "r²SCAN single point with band energies, 2 runs (16 atoms, bands at 1 k-point): 12 s (30 k-points) and 12 s (24 k-points) on 4 vCPUs (AMD EPYC).", "HSE06 single point with band energies (16 atoms, 30 k-points, bands at 3 k-points): 25 s on 16 vCPUs (AMD EPYC).", "HSE06 single point, 4 runs (cell with vacuum): from 15 s (16 atoms, 9 k-points) to 71 s (32 atoms, 6 k-points) on 16 vCPUs (AMD EPYC), summing to 3.5 min.", "Together these used 6.3 vCPU-hours.", "These runs were for 4 cuts of its faces together."]}}